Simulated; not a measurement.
{"material": "amorphous La₀.₇Zn₀.₃O₁.₃₅ on 4H-SiC", "family": "amorphous insulators on GaN and silicon carbide", "design": {"channel": "4H-SiC", "host": "La", "guest": "Zn", "share": 0.3, "nitrogen": 0}, "what": "one cell of amorphous La₀.₇Zn₀.₃O₁.₃₅", "formula": "La30Zn13O58", "method": "Quenched from the melt with the learned potential PET-MAD, which also gave the vibrations, and relaxed with its cell in r²SCAN (our DFT code). The gap with vibrations is from one snapshot, so its difference from the gap at rest is noisy. A gap is at Γ. It passes over one filled level for every 20 anions, and up to as many empty ones that are spread over fewer than ten atoms. The optical permittivity is from r²SCAN in VASP.", "check_against_measurements": {"summary": "Barriers for holes were compared with 18 photoemission values from three groups, mostly of simple oxides on GaN. A change of insulator within one group's values was 0.63 eV off, against 1.03 eV for predicting no change, but among the metal oxides alone it was hardly better than predicting no change. Barriers for electrons failed the same check (1.6 eV off, no better than no change), and oxynitrides, the interface's own dipole and the other properties are unchecked.", "properties": {"barrier for holes": {"bar": "missed, with an error in a change of 0.63 eV, where 0.5 was allowed and predicting no change gives 1.03", "least_change_taken_as_resolved": "0.65 eV"}}, "failed": {"barrier for electrons": "an error in a change of 1.63 eV, against a bar of 0.50 and 1.60 for predicting no change"}}, "known_limit": "Against 12 measured cases on GaN and SiC, ten of this method's conduction edges were within about 0.8 eV, as often high as low. MgO's was about 3 eV too low, and that of an oxide of Al and Ti 1.5 eV too high. So a change in the barrier for electrons between insulators was no better than predicting none.", "caveats": ["By our own rule, a cell is partly crystallised if its cations' strongest Bragg peak is over half a perfect crystal's. Glassy ones have 0.15 to 0.4 of it, and some lie between.", "The hybrid's gaps of these glasses can miss those of real films by about 2 eV either way. Silica's is 9.9 eV against a measured 8.9 (Afanas'ev and Stesmans, 2000), and MgO's barriers on GaN are 2.3 eV for holes and 0.1 for electrons, against a measured 1.2 and 2.8 (Supardan and colleagues, 2019)."], "quench_ps": 15.0, "partly_crystallised": false, "density_g_cm3": 6.046, "optical_permittivity_zz": 4.192, "gap_ev": {"r2scan": 3.563, "hse06": 4.584, "dielectric_dependent_pbe0": 5.216, "dielectric_dependent_pbe0_with_vibrations": 4.875}, "cations": {"La": {"anions_around": 6.367, "median_bond_angstrom": 2.464}, "Zn": {"anions_around": 3.923, "median_bond_angstrom": 1.958}}, "largest_force_left_ev_angstrom": 0.031, "structure_from_learned_potential": {"lattice_angstrom": [[11.736, 0.0, 0.0], [0.0, 11.736, 0.0], [0.0, 0.0, 11.736]], "sites_fractional": [["O", 0.0292, 0.6937, 0.6515], ["La", 0.1289, 0.8386, 0.543], ["La", 0.4748, 0.4275, 0.2421], ["La", 0.2438, 0.5744, 0.7121], ["O", 0.1263, 0.4029, 0.6979], ["O", 0.4478, 0.648, 0.158], ["Zn", 0.6251, 0.841, 0.3357], ["La", 0.0929, 0.8317, 0.1976], ["La", 0.5647, 0.0311, 0.907], ["Zn", 0.6075, 0.6327, 0.1329], ["O", 0.2315, 0.1461, 0.8002], ["O", 0.8058, 0.7878, 0.7883], ["La", 0.7425, 0.268, 0.1811], ["La", 0.7746, 0.4916, 0.9773], ["O", 0.6172, 0.6894, 0.6519], ["O", 0.8714, 0.4397, 0.797], ["O", 0.9751, 0.9737, 0.836], ["O", 0.7121, 0.6744, 0.0092], ["La", 0.2989, 0.6132, 0.0183], ["O", 0.1515, 0.2709, 0.0355], ["La", 0.3705, 0.264, 0.9975], ["La", 0.8252, 0.7071, 0.6066], ["O", 0.0929, 0.0152, 0.0796], ["O", 0.3267, 0.4275, 0.097], ["O", 0.9212, 0.1777, 0.176], ["Zn", 0.8715, 0.8601, 0.3973], ["O", 0.1472, 0.6142, 0.1608], ["Zn", 0.6118, 0.5487, 0.5745], ["O", 0.7158, 0.8452, 0.478], ["La", 0.5864, 0.7006, 0.8538], ["O", 0.9611, 0.218, 0.8157], ["O", 0.6047, 0.4994, 0.8757], ["La", 0.4412, 0.8608, 0.1481], ["O", 0.0583, 0.4579, 0.4301], ["Zn", 0.2269, 0.0499, 0.4043], ["O", 0.1708, 0.7222, 0.3854], ["O", 0.1821, 0.8589, 0.7849], ["La", 0.2267, 0.9849, 0.9391], ["O", 0.0421, 0.2196, 0.5271], ["Zn", 0.1197, 0.1574, 0.1502], ["O", 0.3793, 0.6749, 0.8364], ["Zn", 0.0544, 0.613, 0.4108], ["La", 0.0118, 0.77, 0.8427], ["O", 0.5068, 0.308, 0.4083], ["Zn", 0.3353, 0.8138, 0.7561], ["O", 0.9006, 0.9214, 0.2525], ["La", 0.3488, 0.6361, 0.3997], ["O", 0.5561, 0.8499, 0.9932], ["O", 0.4576, 0.9257, 0.7515], ["La", 0.2151, 0.3215, 0.4621], ["O", 0.2903, 0.4526, 0.3264], ["O", 0.9626, 0.7655, 0.047], ["La", 0.137, 0.4158, 0.1968], ["O", 0.1362, 0.2216, 0.2964], ["O", 0.2117, 0.0144, 0.5787], ["O", 0.5785, 0.3989, 0.6485], ["O", 0.6021, 0.9604, 0.2213], ["O", 0.7192, 0.1501, 0.3799], ["O", 0.7812, 0.2778, 0.9863], ["La", 0.9648, 0.1113, 0.3551], ["O", 0.7606, 0.0034, 0.9771], ["O", 0.9334, 0.9585, 0.5327], ["O", 0.1215, 0.5939, 0.8996], ["O", 0.4609, 0.8118, 0.3704], ["O", 0.3933, 0.0521, 0.0194], ["La", 0.7744, 0.5649, 0.3325], ["La", 0.9512, 0.3929, 0.5953], ["La", 0.926, 0.1147, 0.9858], ["Zn", 0.2532, 0.3025, 0.7515], ["O", 0.8041, 0.241, 0.6084], ["La", 0.7427, 0.0444, 0.5567], ["Zn", 0.4462, 0.3865, 0.5451], ["O", 0.3413, 0.2791, 0.6159], ["La", 0.6897, 0.3314, 0.476], ["O", 0.6706, 0.4751, 0.1637], ["La", 0.0522, 0.0965, 0.6874], ["O", 0.5786, 0.54, 0.4102], ["O", 0.3192, 0.7526, 0.5917], ["La", 0.5189, 0.1159, 0.3305], ["Zn", 0.024, 0.6146, 0.051], ["O", 0.3466, 0.1407, 0.4228], ["La", 0.7717, 0.85, 0.1039], ["O", 0.9163, 0.701, 0.4129], ["O", 0.3342, 0.4168, 0.8409], ["O", 0.1142, 0.9618, 0.351], ["O", 0.5443, 0.0297, 0.5273], ["O", 0.8146, 0.3727, 0.3301], ["O", 0.7872, 0.5194, 0.5403], ["La", 0.0444, 0.3861, 0.8898], ["O", 0.2585, 0.8246, 0.069], ["O", 0.9637, 0.4647, 0.0632], ["O", 0.7098, 0.0628, 0.7526], ["La", 0.7333, 0.2743, 0.7909], ["La", 0.3823, 0.0942, 0.6355], ["La", 0.511, 0.8337, 0.5634], ["O", 0.6954, 0.7251, 0.2433], ["O", 0.5216, 0.2506, 0.1647], ["Zn", 0.4974, 0.3994, 0.8016], ["O", 0.5232, 0.2321, 0.853], ["O", 0.3366, 0.5092, 0.5529], ["Zn", 0.8083, 0.9477, 0.8202]]}, "structure_after_r2scan": {"lattice_angstrom": [[11.663, 0.407, -0.049], [0.407, 11.858, 0.213], [-0.049, 0.213, 11.825]], "sites_fractional": [["O", 0.0424, 0.6999, 0.6499], ["La", 0.1245, 0.8502, 0.5274], ["La", 0.4747, 0.4342, 0.2481], ["La", 0.2354, 0.5754, 0.7154], ["O", 0.1287, 0.404, 0.7027], ["O", 0.4515, 0.6454, 0.1537], ["Zn", 0.6291, 0.8283, 0.3364], ["La", 0.0856, 0.839, 0.1919], ["La", 0.5537, 0.0279, 0.8992], ["Zn", 0.6137, 0.6248, 0.1307], ["O", 0.2373, 0.1421, 0.7901], ["O", 0.8119, 0.8032, 0.7672], ["La", 0.7415, 0.2703, 0.1822], ["La", 0.7762, 0.4843, 0.9695], ["O", 0.6207, 0.6813, 0.6555], ["O", 0.8733, 0.4385, 0.7968], ["O", 0.9616, 0.983, 0.832], ["O", 0.7113, 0.6668, 0.0029], ["La", 0.2948, 0.6239, 0.0217], ["O", 0.1641, 0.274, 0.0467], ["La", 0.3796, 0.2679, 0.012], ["La", 0.8318, 0.7001, 0.6053], ["O", 0.0933, 0.0239, 0.0759], ["O", 0.3266, 0.4351, 0.1025], ["O", 0.9257, 0.1753, 0.1802], ["Zn", 0.8683, 0.8602, 0.3886], ["O", 0.1387, 0.6206, 0.1572], ["Zn", 0.62, 0.5425, 0.5806], ["O", 0.7173, 0.8402, 0.4786], ["La", 0.5716, 0.7008, 0.8534], ["O", 0.9763, 0.2168, 0.8331], ["O", 0.5946, 0.5034, 0.8793], ["La", 0.4427, 0.8568, 0.1513], ["O", 0.0525, 0.4624, 0.4297], ["Zn", 0.2192, 0.0655, 0.3836], ["O", 0.1673, 0.7268, 0.3791], ["O", 0.176, 0.8864, 0.7799], ["La", 0.2302, 0.9933, 0.9425], ["O", 0.0509, 0.2272, 0.5334], ["Zn", 0.1038, 0.1641, 0.1559], ["O", 0.3675, 0.6777, 0.8356], ["Zn", 0.0618, 0.616, 0.4096], ["La", 0.0159, 0.7834, 0.8332], ["O", 0.5063, 0.3057, 0.4163], ["Zn", 0.324, 0.8173, 0.7453], ["O", 0.8924, 0.894, 0.2351], ["La", 0.3503, 0.6378, 0.4113], ["O", 0.5536, 0.8489, 0.9935], ["O", 0.4566, 0.9132, 0.7474], ["La", 0.2196, 0.3271, 0.4638], ["O", 0.2908, 0.4589, 0.3313], ["O", 0.9606, 0.7758, 0.0305], ["La", 0.1427, 0.4229, 0.1952], ["O", 0.1362, 0.2258, 0.3022], ["O", 0.2031, 0.0182, 0.5641], ["O", 0.5858, 0.3934, 0.6571], ["O", 0.5935, 0.9537, 0.2278], ["O", 0.7229, 0.1448, 0.3861], ["O", 0.78, 0.2766, 0.9882], ["La", 0.9591, 0.1417, 0.3758], ["O", 0.7483, 0.0027, 0.9748], ["O", 0.9297, 0.9618, 0.511], ["O", 0.1216, 0.6, 0.8971], ["O", 0.4651, 0.7987, 0.3722], ["O", 0.3935, 0.0567, 0.0248], ["La", 0.7869, 0.5532, 0.3361], ["La", 0.9526, 0.3904, 0.6032], ["La", 0.9166, 0.1061, 0.99], ["Zn", 0.265, 0.2987, 0.751], ["O", 0.8144, 0.2284, 0.6126], ["La", 0.7407, 0.0337, 0.5619], ["Zn", 0.4517, 0.3829, 0.5553], ["O", 0.3514, 0.2727, 0.6164], ["La", 0.6912, 0.3242, 0.4782], ["O", 0.6782, 0.4678, 0.169], ["La", 0.0577, 0.0977, 0.6975], ["O", 0.5843, 0.5283, 0.4163], ["O", 0.3175, 0.7559, 0.5863], ["La", 0.5225, 0.1155, 0.3323], ["Zn", 0.0192, 0.6206, 0.041], ["O", 0.3448, 0.1393, 0.4176], ["La", 0.7657, 0.8384, 0.0954], ["O", 0.9118, 0.6963, 0.4146], ["O", 0.332, 0.4103, 0.8436], ["O", 0.1087, 0.9743, 0.3396], ["O", 0.5443, 0.022, 0.5244], ["O", 0.8279, 0.3527, 0.3411], ["O", 0.7906, 0.5146, 0.54], ["La", 0.0546, 0.3817, 0.894], ["O", 0.2606, 0.8271, 0.0673], ["O", 0.9679, 0.471, 0.0584], ["O", 0.6955, 0.0699, 0.7507], ["La", 0.7284, 0.2661, 0.7902], ["La", 0.3726, 0.0827, 0.6223], ["La", 0.5134, 0.8282, 0.5603], ["O", 0.6957, 0.7125, 0.2411], ["O", 0.524, 0.2568, 0.1726], ["Zn", 0.4963, 0.4019, 0.8104], ["O", 0.5305, 0.2367, 0.8687], ["O", 0.336, 0.5074, 0.5606], ["Zn", 0.7996, 0.9519, 0.8227]]}, "run_times": ["r²SCAN and HSE06 on the channel's crystal in our DFT code (8 atoms): 8 s on 16 vCPUs (Intel Xeon).", "melt, quench and vibrations of the glass with PET-MAD, 6 runs (101 atoms): 1,737 to 2,288 s each on 4 vCPUs (AMD EPYC).", "r²SCAN relaxation of the glass in our DFT code, 6 runs (101 atoms): 233 to 1,755 s each on 16 vCPUs (AMD EPYC, Intel Xeon).", "levels of the glass in our DFT code, once with HSE06 and twice with dielectric-dependent PBE0, 6 runs (101 atoms): 475 to 883 s each on 16 vCPUs (AMD EPYC, Intel Xeon).", "melt and quench of the insulator on the channel with PET-MAD, 10 runs (274 atoms): 927 to 1,659 s each on 16 vCPUs (AMD EPYC, Intel Xeon).", "r²SCAN relaxation of the stack in our DFT code, 10 runs (370 atoms): 252 to 1,407 s each on 16 vCPUs (AMD EPYC, Intel Xeon)."]}